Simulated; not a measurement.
{"formula": "Mo9Se11", "space_group": "Cmcm", "property": "vacancy", "of": {"defect": "Se vacancy", "charge": 0}, "method": {"name": "r²SCAN supercell, relaxed in a fixed cell", "program": "dft", "known_error": "In 25 pure metals the vacancy's energy was 0.3 eV from the measured one on average and up to 1.1 eV off; no alloy or metallic compound was checked, and of magnetic compounds only two oxides, whose O vacancies were 0.3 and 0.9 eV too high."}, "notes": ["An element's sites are numbered in the order in which the structure lists them.", "The remaining notes are on the crystal's structure and ground state.", "A real form can lie above another if it is made at high pressure or temperature. DFT can also misrank two forms, as r²SCAN puts rutile above anatase, and hcp Co above bcc."], "caution": "Some of these results are doubtful; see the notes after them.", "structure": {"cell": {"a": 12.064, "b": 13.185, "c": 11.221}, "sites": [["Mo", "4c", 0, 0.1462, 0.25], ["Mo", "8f", 0, 0.3202, 0.13], ["Mo", "8g", 0.1881, 0.3788, 0.25], ["Mo", "16h", 0.1898, 0.2071, 0.1302], ["Se", "4c", 0, 0.4879, 0.25], ["Se", "8f", 0, 0.1495, 0.019], ["Se", "8g", 0.1442, 0.763, 0.25], ["Se", "8g", 0.1779, 0.0395, 0.25], ["Se", "16h", 0.1735, 0.3803, 0.0195]], "relaxed_in": "r²SCAN", "starting_structure": "a calculated one from the Materials Project"}, "values": {"formation_energy_with_its_atom_put_in_its_element_eV": null, "element_as": null, "change_of_net_moment_muB": null}, "ground_state": {"method": "r²SCAN", "program": "dft", "energy_above_hull_meV_per_atom": 60, "magnetic_order": "antiferromagnetic", "kind_of_order_is_decided_in_this_method": false}, "notes_on_the_results": {"notes": ["Those differ slightly, which adds to the error of any difference between the runs, and can by itself fail a check.", "Its energy isn't settled. It changes the moments of atoms over 5.1 Å away by up to 0.3 μB, so the supercell has left the crystal's magnetic state. In a supercell of 80 atoms that repeats every 12.1 Å, the calculation gave 2.36 eV for the vacancy on Se3, against trigonal Se (space group P3_121). The vacancy is set against the supercell relaxed without it, which lies 0.14 eV under the undistorted crystal. A lone vacancy's energy in this crystal may be very different, so nothing here counts as a value. A learned potential (PET-OMat) gave DFT its first guess.", "The remaining notes are on the crystal's structure and ground state.", "Another structure of this formula, a measured one (COD 4327371) in space group P6_3/m, lies 8 meV per atom below the crystal.", "The magnetic order is undecided, since the lowest states are too close to rank with confidence. DFT often gives a metal weak moments that the real one lacks, so this one's may not be real."]}, "run_times": {"this_property": ["The learned potential PET-OMat, relaxations of a supercell with a vacancy (79 atoms, 5 defect positions): 45 s on 16 vCPUs (Intel Xeon).", "r²SCAN relaxation in a fixed cell, 12 runs (12 k-points, spin-polarised): from 4.0 min (79 atoms, 13 steps) to 23 min (79 atoms, 12 steps) on 16 vCPUs, summing to 1.9 h.", "r²SCAN single point, 13 runs: from 55 s (79 atoms, 12 k-points) to 17 min (80 atoms, 96 k-points, spin-polarised) on 16 vCPUs, summing to 77 min.", "r²SCAN single point (79 atoms, 12 k-points, spin-polarised): 27 min on 16 vCPUs (AMD EPYC).", "Together these used 59 vCPU-hours.", "Its runs, timed or not, include those on the perfect crystal, but not any shared ones behind its element's energy."]}}